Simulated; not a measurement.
{"formula": "Mg2RhIr", "space_group": "Cm", "property": "orbital make-up of the electronic states", "method": {"name": "r²SCAN, with Löwdin's projections of the states", "program": "our DFT code", "known_error": "In our tests on 61 crystals, our DFT code and VASP agreed within 0.05 eV on a centre and 1 point on a share nine times in ten, but another choice of orbitals often changes a share by 10 to 60% of itself, and typically moves a centre by 0.1 eV, or by 0.3 for an early metal's d and 0.7 for a metal's p."}, "notes": ["Our DFT code projects the states on free atoms' orbitals, made orthogonal by Löwdin's method, and our own script averages over energy, so counts and shares are approximate.", "A shell's centre is the mean energy of the middle 80% of its filled states, over all its element's atoms, and its marks are the means around their 10% and 90% points. Its count includes its share of the bonds, so a formally empty shell has one too.", "Energies are from the Fermi level, and states are counted down to −12 eV. A shell may have gaps between its marks, so its centre is a mean and needn't be a level. Weight in a distant band can pull a mark far out, and the centre too.", "Densities of states are of both spins, and are converged to about 5%, except beside narrow peaks and in dips. Those at the Fermi level are averaged over about 0.1 eV, so beside a steep edge they take in its tail.", "These states are calculated without spin–orbit coupling, which would split Ir 5d."], "caution": "Some of these results are doubtful; see the notes after them.", "structure": {"cell": {"a": 9.895, "b": 2.867, "c": 4.637, "beta": 111.65}, "sites": [["Mg", "2a", 0, 0, 0], ["Mg", "2a", 0.2174, 0, 0.6068], ["Rh", "2a", 0.4671, 0, 0.4915], ["Ir", "2a", 0.7503, 0, 0.1181]], "relaxed_in": "r²SCAN", "starting_structure": "a calculated one from the Alexandria database"}, "values": {"filled_shells": {"Rh 4d": {"electrons_per_atom": 8.7, "centre_eV": -2.52, "lower_mark_eV": -4.4, "upper_mark_eV": -1.0}, "Ir 5d": {"electrons_per_atom": 8.4, "centre_eV": -2.71, "lower_mark_eV": -4.6, "upper_mark_eV": -0.9}}, "states_at_the_fermi_level_per_eV_per_atom": 0.28, "mean_states_per_eV_per_atom_in_ranges_from_the_fermi_level": {"−1.5 to 0 eV": 0.8, "−0.3 to 0 eV": 0.25, "0 to 0.3 eV": 0.3, "0 to 1.5 eV": 0.45}, "shares_at_the_fermi_level_percent": {"Ir 5d": 25, "Rh 4d": 24, "the rest": 51}, "states_at_the_fermi_level_per_eV_per_atom_of_its_element": {"Rh 4d": 0.26, "Ir 5d": 0.27}}, "ground_state": {"method": "r²SCAN", "program": "our DFT code", "energy_above_hull_meV_per_atom": 31, "magnetic_order": "none"}, "notes_on_the_results": {"notes": ["Within 1.5 eV of the Fermi level the density of states, per eV and atom and averaged over about 0.1 eV, is highest (1.47) at −1.35 eV. Within 1.5 eV of the Fermi level it is lowest (0.24) at −0.20 eV.", "The rest of the states lies in shells that aren't named, such as most elements' outer s, or in no orbital, as between the atoms. At the Fermi level it is so large that the named shells are a poor description. Most metals' empty p shells aren't projected on, so their neighbours' counts and shares take in part of that weight."]}, "run_times": {"this_property": ["Our DFT code, r²SCAN single point with density of states (4 atoms, 1,352 k-points, 8,640-point k-mesh for the density of states): 47 s on 16 vCPUs (AMD EPYC)."]}}